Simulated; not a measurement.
{"formula": "Mn3O4F2", "space_group": "P2_1/c", "property": "electronic permittivity and Born charges", "method": {"name": "HSE06 perturbation theory, with the ions held, on the structure from r²SCAN+U (U = 1.7 eV on Mn), in its magnetic order", "program": "dft", "known_error": "In our tests of HSE06 on 15 magnetic insulators, beside four in which it gave no value or didn't finish, the electronic permittivity was typically 6% from the measured one, and no crystal's mean error was much over 10%, except in two compounds of Eu, whose values were 20 and 51% too high."}, "notes": ["The indices and the reflectance, at normal incidence, hold well below the gap and above the vibrations, and the polarisability is by Clausius and Mossotti's relation. A single permittivity is a mean over directions, and the single index and the reflectance follow from the mean electronic permittivity. The principal indices are listed lowest first, and the birefringence is their spread.", "Tensors have x along a and y in the plane of a and b, and a Born tensor is that of the atom at its site's listed position, with a row for each direction of the field. An element's sites are numbered in the structure's order.", "The structure's stability wasn't tested in HSE06.", "The remaining notes are on the crystal's structure and ground state.", "In our tests on oxides, the gap in r²SCAN with a U missed measured ones by 0.5 eV on average, and was about as often too wide as too narrow.", "r²SCAN+U can choose the wrong magnetic order, or give one to a crystal that really has none.", "With a U, an order of the d orbitals can distort a crystal far more than it really does."], "caution": "Some of these results are doubtful; see the notes after them.", "values": {"electronic_permittivity": 5.92, "refractive_index": 2.43, "principal_refractive_indices": [2.268, 2.393, 2.626], "birefringence": 0.358, "reflectance_below_the_gap": 0.174, "electronic_polarisability_Å3_per_formula_unit": 14.0, "electronic_permittivity_tensor": [[5.69, 0, 0.81], [0, 5.73, 0], [0.81, 0, 6.35]], "born_charges_e": [{"site": "Mn1", "mean": 3.95, "tensor": [[3.66, 0.1, -0.68], [0.92, 4.35, -0.56], [-0.6, -0.44, 3.85]]}, {"site": "Mn2", "mean": 3.49, "tensor": [[3.29, 0.81, 0.85], [-0.19, 3.17, 0.14], [0.85, -0.49, 4.03]]}, {"site": "Mn3", "mean": 3.76, "tensor": [[3.83, -0.6, 0.16], [-1.03, 3.84, 0.49], [0.27, 0.05, 3.61]]}, {"site": "O1", "mean": -2.18, "tensor": [[-1.73, -0.54, -0.26], [-1.25, -2.81, 0.84], [-0.27, 0.42, -2.02]]}, {"site": "O2", "mean": -1.99, "tensor": [[-2.39, -1.1, -0.4], [-1.01, -1.67, 0.39], [-0.21, 0.4, -1.91]]}, {"site": "O3", "mean": -1.99, "tensor": [[-1.77, 0.86, 0.36], [0.65, -1.64, -1.01], [0.16, -1.02, -2.56]]}, {"site": "O4", "mean": -2.04, "tensor": [[-1.71, 0.48, -0.21], [1.09, -2.57, -0.73], [-0.27, -0.23, -1.82]]}, {"site": "F1", "mean": -1.51, "tensor": [[-1.2, 0.58, 0.12], [0.48, -1.34, -0.58], [0.33, -0.95, -1.99]]}, {"site": "F2", "mean": -1.49, "tensor": [[-1.97, -1.06, 0.06], [-0.74, -1.33, 0.2], [-0.26, 0.1, -1.18]]}]}, "structure": {"cell": {"a": 5.478, "b": 13.814, "c": 5.46, "beta": 113.54}, "sites": [["Mn", "4e", 0.2036, 0.175, 0.289], ["Mn", "4e", 0.2513, 0.5004, 0.2514], ["Mn", "4e", 0.2899, 0.674, 0.7083], ["O", "4e", 0.086, 0.0671, 0.4174], ["O", "4e", 0.1283, 0.731, 0.3521], ["O", "4e", 0.3512, 0.2331, 0.6189], ["O", "4e", 0.4141, 0.5659, 0.5912], ["F", "4e", 0.0823, 0.1065, 0.9468], ["F", "4e", 0.4443, 0.6118, 0.0863]], "relaxed_in": "r²SCAN+U (U = 1.7 eV on Mn)", "starting_structure": "a calculated one from the Materials Project"}, "ground_state": {"method": "r²SCAN+U", "program": "dft", "energy_above_hull_meV_per_atom": 31, "magnetic_order": "ferromagnetic"}, "notes_on_the_results": {"notes": ["Where the gap without exact exchange is narrow or closed, as it is here, HSE06's electronic permittivity can be far off.", "The remaining notes are on the crystal's structure and ground state.", "The crystal's relaxation began in space group Pnnm with 18 atoms in the primitive cell, and didn't keep that symmetry."]}, "run_times": {"this_property": ["HSE06 single point (36 atoms, 24 k-points, spin-polarised): 22 min on 16 vCPUs (Intel Xeon).", "HSE06 DFPT permittivity and Born charges with their ground state (36 atoms, 24 k-points, further k-points of its own for the field's response, spin-polarised): 51 min on 32 vCPUs (Intel Xeon).", "Together these used 33 vCPU-hours."]}}